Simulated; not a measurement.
{"formula": "NaIrCdH6", "space_group": "F-43m", "property": "orbital make-up of the electronic states", "method": {"name": "r²SCAN, with Löwdin's projections of the states", "program": "our DFT code", "known_error": "In our tests on 61 crystals, our DFT code and VASP agreed within 0.05 eV on a centre and 1 point on a share nine times in ten, but another choice of orbitals often changes a share by 10 to 60% of itself, and typically moves a centre by 0.1 eV, or by 0.3 for an early metal's d and 0.7 for a metal's p."}, "notes": ["Our DFT code projects the states on free atoms' orbitals, made orthogonal by Löwdin's method, and our own script averages over energy, so counts and shares are approximate.", "A shell's centre is the mean energy of the middle 80% of its filled states, over all its element's atoms, and its marks are the means around their 10% and 90% points. Its count includes its share of the bonds, so a formally empty shell has one too.", "In our tests against measurement (in arXiv:1505.05245 and arXiv:2007.11150), r²SCAN put the d states of Zn and Cd 1.6 to 3.2 eV too high.", "Energies are from the valence-band top, and states are counted down to −12 eV, or −17 for Cd 4d. A shell may have gaps between its marks, so its centre is a mean and needn't be a level. Weight in a distant band can pull a mark far out, and the centre too.", "The shares of the highest filled and the lowest empty state are means over any states that are degenerate with them. Those within 0.3 eV can differ, since a flatter band nearby can outweigh that state.", "The rest of the states lies in shells that aren't named, such as most elements' outer s, or in no orbital, as between the atoms. Most metals' empty p shells aren't projected on, so their neighbours' counts and shares take in part of that weight.", "These states are calculated without spin–orbit coupling, which would split Ir 5d.", "The remaining notes are on the crystal's structure and ground state.", "The gap in r²SCAN is typically 20 to 30% too narrow, by our tests."], "values": {"filled_shells": {"Ir 5d": {"electrons_per_atom": 8.2, "centre_eV": -1.51, "lower_mark_eV": -4.3, "upper_mark_eV": -0.2}, "Cd 4d": {"electrons_per_atom": 10.0, "centre_eV": -6.97, "lower_mark_eV": -7.2, "upper_mark_eV": -6.3}, "H 1s": {"electrons_per_atom": 1.3, "centre_eV": -2.62, "lower_mark_eV": -6.2, "upper_mark_eV": -0.2}}, "shares_within_0.3_eV_of_the_valence_band_top_percent": {"Ir 5d": 62, "H 1s": 34, "Cd 4d": 2, "the rest": 2}, "shares_within_0.3_eV_of_the_conduction_band_bottom_percent": {"H 1s": 42, "Ir 5d": 31, "the rest": 27}, "shares_of_the_highest_filled_state_percent": {"H 1s": 92, "Cd 4d": 3, "the rest": 4}, "shares_of_the_lowest_empty_state_percent": {"H 1s": 47, "Ir 5d": 37, "the rest": 16}}, "structure": {"cell": {"a": 6.949}, "sites": [["Na", "4a", 0, 0, 0], ["Ir", "4c", 0.25, 0.25, 0.25], ["Cd", "4b", 0.5, 0.5, 0.5], ["H", "24g", 0.0112, 0.25, 0.25]], "relaxed_in": "r²SCAN", "starting_structure": "a calculated one, made by putting other elements into a structure from the Materials Project or the Crystallography Open Database and relaxing it with the learned potential PET-OMat"}, "ground_state": {"method": "r²SCAN", "program": "our DFT code", "energy_above_hull_meV_per_atom": 0, "magnetic_order": "none"}, "run_times": {"this_property": ["Our DFT code, r²SCAN single point with density of states (9 atoms, 6×6×6 k-mesh, 14×14×14 k-mesh for the density of states): 23 s on 4 vCPUs (Intel Xeon)."]}}